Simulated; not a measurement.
{"formula": "Bi2O2(SeO3)", "space_group": "Aem2", "property": "point defect", "of": {"defect": "N on O's site", "site": ["O", "8d", 0.4221, 0.1452, 0.1732]}, "method": {"name": "r²SCAN+rVV10 supercell at one k-point, searched from several starting structures in PBEsol, corrected for its size, and set against HSE06's band edges", "program": "VASP 6.6.1, with our DFT code for the band edges and the permittivity, and pydefect 0.10.1 for the correction", "known_error": "Twenty-four acceptors' levels were 0.26 eV from measured ones on average, and mostly too deep; formation energies were 0.5 eV off for Schottky and Frenkel pairs, nearly all in halides, and a like calculation of neutral oxygen vacancies was 0.8 eV off."}, "notes": ["N₂ and O₂ are taken as no richer than at 1000 K and 1 bar, and all else is at 0 K.", "Only the nearest neighbours are listed, so longer bonds may be left out. In such a compound of Bi, HSE06's gap may be too wide as well as too narrow, and the levels' depths err with it. The edges' error also passes into the formation energies of charged states, and of those with a shallow or localised carrier.", "The remaining notes are on the crystal's structure and ground state.", "Without spin–orbit coupling, a wide gap in r²SCAN+rVV10 of an oxide of Bi is typically within about 10% of the measured edge of absorption.", "With spin–orbit coupling a gap in r²SCAN+rVV10 is usually too narrow, so it needn't be nearer the real one than the gap without."], "caution": "Some of these results are doubtful; see the notes after them.", "values": {"host_band_gap_eV": 4.06, "stable_charges": [1, 0, -1], "transition_levels": [{"charges": "+1/0", "above_valence_band_eV": 0.77, "below_conduction_band_eV": 3.29}, {"charges": "0/-1", "above_valence_band_eV": 1.08, "below_conduction_band_eV": 2.98}], "formation_energy_with_fermi_level_at_valence_band_top_eV": {"+1": 3.23, "0": 4.01, "-1": 5.08}, "formation_energy_with_fermi_level_in_mid_gap_eV": 3.05, "growth_for_these_energies": {"favours_the_defect": "most", "chemical_potentials_from_elements_at_0_K_eV": {"N": -1.03, "O": -1.49}, "in_equilibrium_with": ["N₂ gas at 1000 K and 1 bar", "solid Bi₂O₂Se from the Materials Project"]}, "unpaired_electrons": {"+1": 0, "0": 1, "-1": 0}, "capture_of_a_carrier": {"charge_before": 0, "captures": "electron", "zero_phonon_line_eV": 2.98, "relaxation_energy_eV": 0.97, "mean_phonon_energy_meV": 47, "huang_rhys_factor": 20.5, "classical_barrier_to_nonradiative_capture_eV": 1.04, "emission_peak_if_radiative_eV": 2.01, "emission_width_at_300_K_eV": 0.59}}, "structure": {"cell": {"a": 11.324, "b": 16.244, "c": 5.475}, "sites": [["Bi", "4c", 0.1193, 0.25, 0], ["Bi", "4c", 0.379, 0.25, 0.4682], ["Bi", "8d", 0.1113, 0.0851, 0.4653], ["Se", "8d", 0.3599, 0.0852, 0.9533], ["O", "4a", 0, 0, 0.2499], ["O", "4c", 0.2045, 0.25, 0.3635], ["O", "8d", 0.0109, 0.1625, 0.1958], ["O", "8d", 0.2301, 0.0548, 0.0796], ["O", "8d", 0.3029, 0.1565, 0.7525], ["O", "8d", 0.4221, 0.1452, 0.1732]], "relaxed_in": "r²SCAN+rVV10", "starting_structure": "a measured one from the Crystallography Open Database"}, "ground_state": {"method": "r²SCAN+rVV10", "program": "our DFT code", "energy_above_hull_meV_per_atom": 0, "magnetic_order": "none"}, "notes_on_the_results": {"notes": ["Charges from +1 to −1 were calculated, in a supercell of 96 atoms whose images lie 11.3 Å apart. There, at one mean-value k-point, away from Γ, VASP relaxed ten defect structures with PBEsol, and then, with r²SCAN+rVV10, the best at each charge that the defect held. A relaxation stops, often at its first step in the second functional, once it is predicted to gain under 4 meV more in the first or 8 meV in the second, and that gain is counted. One that runs out of steps may have up to 50 meV left. The size correction (after Kumagai and Oba) uses a static permittivity taken as 14 to 117 by axis. In our DFT code's perturbation theory with r²SCAN a polar vibration is too near zero in frequency to fix the permittivity, and that vibration is taken as real and very soft. Of three sites it is on the one that is lowest at a charge of −1, by 0.08 and 0.27 eV in PBEsol. Its other charges were started only there, and on another site its levels may differ. Of the six sites that O has, only three were calculated.", "Aligned by the mean electrostatic potential, HSE06's valence-band top lies 0.46 eV below r²SCAN+rVV10's, and its conduction-band bottom 0.30 eV above r²SCAN+rVV10's, whose gap is 3.30 eV with the supercell's settings. These values leave out spin–orbit coupling, which narrows the ground state's gap by 0.34 eV. Unless it is said below, a deep level stays put while those edges move, so its depth changes by that edge's shift.", "At a charge of −1, it has 1 Se at 1.71 Å and 1 Bi at 2.22 Å, where O had 1 Se at 1.70 Å and 1 Bi at 2.40 Å. At a charge of 0, with one unpaired electron and 69% of the atoms' spin on one N, it has 1 Se at 1.75 Å, where O had 1 Se at 1.70 Å. At a charge of +1, it has 1 Se at 1.84 Å and 2 Bi at 2.16 to 2.48 Å, where O had 1 Se at 1.70 Å and 1 Bi at 2.40 Å, and lies 0.9 Å off the site, and one O atom has moved 1.0 Å towards the defect's site.", "At a charge of 0 the defect can capture an electron from the conduction-band bottom, which frees 2.98 eV. The atoms then move, by 4.9 amu^½ Å in mass-weighted distance, and give 0.97 eV to phonons, so the emission peaks at 2.01 eV. Of that relaxation, 0.31 eV is the correction for the cell's size, mostly for the ions' polarisation beyond it. The motion and its forces are only those within the cell. By the forces that set off that motion, the phonons' mean energy is 47 meV, and so the Huang–Rhys factor is 21. That makes the band 0.51 eV wide at half its height in the cold, and 0.59 eV at 300 K. The two states' parabolas cross 1.0 eV up, which is the classical barrier to capture without light. Any error in HSE06's gap passes into these energies. Stiff modes rule the phonons' mean energy, so the Huang–Rhys factor is a lower bound. The electron is taken from its band's edge, though by this method it first traps itself in this crystal, by 0.44 eV, which would lower the zero-phonon line by as much. In our tests in GaN, this method's emission peaks were 0.15 to 0.9 eV too low.", "The remaining notes are on the crystal's structure and ground state.", "The ground state's band edges weren't searched for again with spin–orbit coupling, so its gap with that may be too wide."]}, "run_times": {"this_property": ["Our DFT code, r²SCAN single point, 2 runs (32 atoms): 33 s (24 k-points) and 1.7 min (96 k-points) on 4 vCPUs (Intel Xeon 6975P-C).", "Our DFT code, r²SCAN single point with band energies, 4 runs (32 atoms): from 38 s (24 k-points, bands at 15 k-points) to 1.9 min (24 k-points, bands at 50 k-points) on 4 vCPUs, summing to 4.9 min.", "Our DFT code, HSE06 single point with band energies (32 atoms, 12 k-points, bands at 3 k-points): 2.4 min on 16 vCPUs (AMD EPYC).", "Our DFT code, r²SCAN DFPT Γ-point phonons, permittivity and Born charges with their ground state (32 atoms, 24 k-points, further k-points of its own for the field's response): 2.2 min on 16 vCPUs (AMD EPYC).", "Our DFT code, r²SCAN DFPT Γ-point phonons with their ground state (32 atoms, 80 k-points): 7.8 min on 16 vCPUs (Intel Xeon).", "pydefect, finite-size charge corrections, 11 runs: 2 to 3 s each on 4 vCPUs (AMD EPYC), summing to 27 s.", "Its runs, timed or not, include those on the perfect crystal, and any on an element, but not those behind its hull of competing phases."]}}